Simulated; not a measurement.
{"material": "amorphous SiO₂/largely crystalline HfO₂ with an oxide layer of 50% Ba and 50% Ca", "family": "dipole layers between amorphous silica and largely crystalline hafnia", "design": {"dopant": "Ca", "codopant": "Ba", "share": 50}, "added_cations_1e14_per_cm2": {"Ba": 3.63, "Ca": 3.63}, "method": "Learned potentials made this structure. NEP89 quenched the two films, and PET-MAD relaxed them, and then, with every mass set to 25 u, melted the middle of the stack at 5000 K, held it at 3200 K for 4.5 ps, cooled it to 1400 K in 9 ps and then to 100 K, and relaxed it. r²SCAN at 500 eV (PAW, Γ point, dipole correction) then relaxed it for up to 12 steps, towards 0.12 eV/Å. Atoms tagged 0 stayed where the potentials put them, and those tagged 2 moved as one body. The undoped stacks' and crystalline oxides' values were calculated beforehand in the DFT code, with the same PAW files. A threshold shift is the vacuum step of a blank, which is the same stack with a layer of HfO₂, less this stack's.", "check_against_measurements": "This method missed its check: for six elements, differences between mean shifts were 0.32 V off, where 0.25 was allowed and predicting no change gives 0.44. That supports a large change's direction, and not its size. The other quantities are unchecked. No measured shift was compared for Ba. No measured shift was compared for Ca.", "limits": "There is no silicon channel, gate metal or fixed charge, and the layer was put at the interface by hand. The potentials have no explicit long-range electrostatics. PET-MAD's energies favour large dipoles more than r²SCAN's do, so it probably exaggerates differences between layers. The slab's free faces can set its gap. The melt's height is fixed by an assumed volume for each oxide, which the added thickness mostly repeats.", "note": "This is one small glass. Its step scatters from glass to glass by 0.6 to 1.2 V, depending on the layer, so only the mean of many is a prediction. A state's shares are as the DFT code divides it among the atoms, and another division would give other shares.", "zero_of_the_shifts": "The blank only adds HfO₂ to HfO₂, which should shift nothing, yet its vacuum step lies 0.26 ± 0.05 V from that of the stack with no layer, for an unknown cause. So the zero of these shifts is unsure by about that much, and those from the blank were mostly more negative than the measured ones.", "threshold_shift_of_all_cells_V": {"mean": -1.093, "standard_error": 0.077, "cells": 128, "mean_from_the_stack_with_no_layer": -0.828}, "r2SCAN": {"vacuum_step_hafnia_less_silica_eV": 0.294, "slab_gap_eV": 3.541, "highest_filled_state_shares": {"O": 0.94, "Si": 0.0, "Hf": 0.05, "Ba": 0.01, "Ca": 0.0}, "lowest_empty_state_shares": {"O": 0.68, "Si": 0.23, "Hf": 0.0, "Ba": 0.04, "Ca": 0.05}, "threshold_shift_V": -1.756, "largest_force_left_eV_per_angstrom": 0.066, "dopants": {"Ba": {"effective_coordination_number": 4.6, "oxygen_bond_angstrom": 2.68, "share_of_its_oxygens_on_Si": 0.94, "share_of_its_oxygens_on_Hf": 0.33}, "Ca": {"effective_coordination_number": 4.1, "oxygen_bond_angstrom": 2.27, "share_of_its_oxygens_on_Si": 0.53, "share_of_its_oxygens_on_Hf": 0.53}}, "Si_O_Si_bridges": 40, "oxygens_on_one_Si": 16, "O_O_bonds": 0}, "structure_from_the_learned_potentials": {"cell_angstrom": [10.5, 10.5, 29.0], "elements": "O Si O O O O O O O O O O O Si Si Si O O Si Si O O O O Si Si O Si Si O Si O Si O O O O Si O Si Si O O O Si O O O O O Si O O O O O O O Si O Si O Si O O Si Si Si Si O O O Hf O O Hf Hf O O O O O O O O O O O O Hf O O O Hf O Hf O O O O O O Hf O Hf O O Hf Hf Hf O O Hf O O O Hf Hf O O O O Hf O Hf Hf O Hf O Hf O Hf O O Hf Hf O O O Hf O O O Hf Ba O O O Ca O O O O Ca Ca Ba O Ba Ba Ca", "tags": "0110011100010000110011011111000110010011100000101001011000011110001100111112112222211121222111121121222111221121222211221121212211222112221112121111111111111111", "positions_angstrom": [[9.02, 7.674, 5.966], [7.664, 6.803, 11.352], [3.136, 7.106, 10.724], [6.569, 7.898, 8.575], [5.704, 0.952, 7.617], [5.175, 6.094, 15.358], [3.933, 2.451, 14.107], [2.667, 1.894, 9.356], [7.184, 9.766, 6.028], [5.627, 4.313, 5.399], [6.888, 3.154, 7.284], [0.563, 1.405, 11.701], [9.786, 10.264, 5.925], [10.114, 6.482, 6.304], [3.222, 9.884, 6.246], [6.782, 3.162, 5.656], [8.65, 1.84, 12.734], [5.094, 8.936, 15.445], [4.653, 4.762, 6.665], [9.652, 3.538, 5.94], [7.123, 7.423, 12.705], [8.927, 5.782, 11.733], [3.261, 10.345, 7.798], [5.18, 2.733, 9.614], [4.205, 2.031, 12.626], [2.363, 6.155, 9.729], [1.859, 10.101, 10.239], [9.265, 8.605, 16.464], [9.175, 4.836, 8.562], [6.327, 1.685, 5.165], [5.993, 0.391, 6.093], [7.253, 10.171, 10.041], [10.264, 2.286, 12.908], [0.166, 2.249, 5.798], [3.303, 5.57, 6.241], [0.009, 3.87, 12.401], [5.41, 5.811, 7.631], [2.508, 6.942, 6.658], [1.364, 9.684, 12.897], [3.584, 3.137, 9.925], [7.728, 8.864, 9.281], [2.224, 7.022, 8.25], [3.272, 8.268, 6.165], [9.987, 6.098, 7.896], [8.67, 9.215, 6.456], [1.891, 0.118, 5.624], [8.436, 7.842, 10.347], [4.352, 3.371, 7.502], [3.335, 0.69, 12.112], [10.084, 5.055, 5.493], [0.534, 0.724, 6.328], [9.797, 4.088, 9.848], [1.067, 7.062, 5.946], [0.317, 2.002, 14.34], [2.985, 4.628, 9.488], [8.748, 9.251, 8.078], [8.274, 3.358, 5.084], [9.363, 3.619, 7.523], [5.638, 2.512, 8.09], [8.778, 3.751, 18.168], [7.185, 2.749, 12.398], [7.01, 3.812, 13.585], [10.182, 4.89, 11.188], [4.597, 10.316, 5.525], [0.81, 0.624, 7.957], [6.348, 6.304, 8.831], [1.767, 0.249, 11.783], [4.46, 7.505, 14.971], [2.168, 0.381, 8.847], [7.698, 5.417, 8.826], [6.25, 6.321, 10.509], [0.928, 5.841, 10.672], [7.026, 7.185, 18.444], [8.992, 6.519, 18.41], [7.306, 8.695, 20.03], [1.977, 0.787, 23.483], [1.825, 10.226, 19.798], [0.298, 8.803, 20.188], [3.726, 7.186, 23.915], [3.726, 9.993, 23.856], [7.225, 9.995, 23.863], [7.228, 1.936, 23.914], [3.727, 4.744, 23.861], [7.087, 0.748, 19.755], [7.304, 3.516, 20.253], [0.334, 6.175, 20.079], [8.967, 4.79, 21.907], [5.85, 5.561, 17.866], [8.976, 7.511, 22.1], [8.976, 0.789, 23.486], [5.475, 10.038, 21.902], [1.761, 5.83, 17.965], [9.534, 9.064, 18.031], [5.594, 9.836, 19.756], [8.807, 1.043, 17.978], [1.977, 6.038, 23.488], [3.226, 7.454, 16.132], [4.9, 0.266, 18.1], [8.966, 10.039, 21.902], [3.915, 7.595, 13.484], [7.225, 4.746, 23.869], [5.476, 4.79, 21.906], [5.478, 0.788, 23.487], [3.597, 3.901, 16.843], [5.442, 4.606, 19.8], [3.684, 9.35, 20.299], [3.727, 1.934, 23.913], [0.228, 3.374, 22.388], [1.963, 4.942, 19.868], [0.404, 7.426, 18.464], [1.974, 4.786, 21.905], [3.659, 3.153, 11.547], [3.729, 8.624, 22.385], [1.978, 2.259, 22.096], [5.477, 7.511, 22.102], [1.974, 10.034, 21.9], [3.804, 5.813, 17.336], [8.974, 4.98, 19.774], [0.225, 9.993, 23.853], [0.228, 7.186, 23.913], [2.379, 1.47, 18.722], [5.289, 8.304, 18.293], [0.227, 8.623, 22.384], [0.108, 0.827, 19.934], [7.227, 3.379, 22.39], [8.969, 10.274, 19.607], [7.228, 7.187, 23.916], [3.728, 3.375, 22.387], [0.325, 3.667, 20.127], [7.296, 2.348, 18.356], [0.229, 1.934, 23.912], [8.976, 6.04, 23.491], [5.479, 2.261, 22.102], [5.306, 2.868, 18.774], [3.802, 9.313, 17.103], [5.478, 6.039, 23.491], [8.977, 2.263, 22.099], [0.226, 4.744, 23.859], [7.104, 5.982, 20.042], [3.894, 1.982, 17.569], [3.575, 3.682, 20.373], [1.977, 7.508, 22.098], [3.092, 0.477, 16.261], [7.226, 8.628, 22.388], [7.862, 6.012, 14.742], [3.833, 5.912, 19.358], [9.438, 9.783, 15.39], [6.339, 2.207, 16.53], [5.309, 3.738, 15.159], [10.42, 7.472, 16.302], [7.489, 3.081, 10.883], [5.856, 1.674, 12.496], [2.012, 8.972, 18.137], [1.067, 0.103, 15.044], [0.129, 2.342, 18.311], [4.957, 8.739, 11.482], [7.726, 8.009, 16.511], [1.589, 7.2, 12.966], [7.057, 0.251, 15.103], [8.685, 1.426, 10.21]]}, "structure_after_r2SCAN": {"cell_angstrom": [10.5, 10.5, 29.0], "elements": "O Si O O O O O O O O O O O Si Si Si O O Si Si O O O O Si Si O Si Si O Si O Si O O O O Si O Si Si O O O Si O O O O O Si O O O O O O O Si O Si O Si O O Si Si Si Si O O O Hf O O Hf Hf O O O O O O O O O O O O Hf O O O Hf O Hf O O O O O O Hf O Hf O O Hf Hf Hf O O Hf O O O Hf Hf O O O O Hf O Hf Hf O Hf O Hf O Hf O O Hf Hf O O O Hf O O O Hf Ba O O O Ca O O O O Ca Ca Ba O Ba Ba Ca", "tags": "0110011100010000110011011111000110010011100000101001011000011110001100111112112222211121222111121121222111221121222211221121212211222112221112121111111111111111", "positions_angstrom": [[9.02, 7.674, 5.966], [7.688, 6.794, 11.352], [3.225, 7.129, 10.647], [6.569, 7.898, 8.575], [5.704, 0.952, 7.617], [5.484, 6.028, 15.095], [4.01, 2.454, 14.015], [2.642, 1.898, 9.332], [7.184, 9.766, 6.028], [5.627, 4.313, 5.399], [6.888, 3.154, 7.284], [0.624, 1.348, 11.679], [9.786, 10.264, 5.925], [10.114, 6.482, 6.304], [3.222, 9.884, 6.246], [6.782, 3.162, 5.656], [8.7, 1.806, 12.561], [5.314, 8.856, 15.05], [4.653, 4.762, 6.665], [9.652, 3.538, 5.94], [7.21, 7.446, 12.703], [8.959, 5.765, 11.72], [3.261, 10.345, 7.798], [5.142, 2.73, 9.603], [4.245, 2.034, 12.53], [2.386, 6.177, 9.738], [1.872, 10.067, 10.204], [9.495, 8.46, 16.067], [9.175, 4.836, 8.562], [6.327, 1.685, 5.165], [5.993, 0.391, 6.093], [7.297, 10.114, 10.069], [10.292, 2.26, 12.838], [0.166, 2.249, 5.798], [3.303, 5.57, 6.241], [0.044, 3.844, 12.353], [5.41, 5.811, 7.631], [2.508, 6.942, 6.658], [1.512, 9.616, 12.861], [3.551, 3.154, 9.899], [7.748, 8.819, 9.286], [2.224, 7.022, 8.25], [3.272, 8.268, 6.165], [9.987, 6.098, 7.896], [8.67, 9.215, 6.456], [1.891, 0.118, 5.624], [8.48, 7.78, 10.3], [4.352, 3.371, 7.502], [3.389, 0.692, 12.01], [10.084, 5.055, 5.493], [0.534, 0.724, 6.328], [9.871, 4.142, 9.825], [1.067, 7.062, 5.946], [0.29, 2.002, 14.298], [2.957, 4.63, 9.446], [8.748, 9.251, 8.078], [8.274, 3.358, 5.084], [9.363, 3.619, 7.523], [5.638, 2.512, 8.09], [9.012, 3.603, 17.76], [7.239, 2.685, 12.109], [7.103, 3.858, 13.18], [10.242, 4.919, 11.177], [4.597, 10.316, 5.525], [0.81, 0.624, 7.957], [6.348, 6.304, 8.831], [1.833, 0.197, 11.75], [4.744, 7.39, 14.631], [2.168, 0.381, 8.847], [7.698, 5.417, 8.826], [6.274, 6.319, 10.507], [0.991, 5.881, 10.727], [7.265, 7.038, 18.088], [9.232, 6.361, 17.992], [7.542, 8.548, 19.608], [2.209, 0.636, 23.074], [2.056, 10.095, 19.392], [0.545, 8.656, 19.777], [3.958, 7.035, 23.506], [3.958, 9.842, 23.447], [7.457, 9.844, 23.454], [7.46, 1.786, 23.505], [3.959, 4.593, 23.452], [7.325, 0.589, 19.355], [7.55, 3.367, 19.839], [0.565, 6.034, 19.69], [9.199, 4.64, 21.498], [6.117, 5.387, 17.52], [9.208, 7.361, 21.691], [9.208, 0.639, 23.077], [5.707, 9.888, 21.493], [2.025, 5.765, 17.593], [9.818, 8.913, 17.616], [5.818, 9.686, 19.348], [9.014, 0.876, 17.545], [2.209, 5.887, 23.079], [3.458, 7.346, 15.744], [5.138, 0.138, 17.703], [9.198, 9.888, 21.492], [4.099, 7.387, 13.189], [7.457, 4.595, 23.46], [5.708, 4.639, 21.497], [5.71, 0.638, 23.078], [3.854, 3.852, 16.563], [5.678, 4.444, 19.411], [3.908, 9.211, 19.866], [3.958, 1.783, 23.504], [0.46, 3.224, 21.979], [2.211, 4.794, 19.471], [0.64, 7.275, 18.094], [2.206, 4.635, 21.496], [3.624, 3.177, 11.515], [3.961, 8.473, 21.976], [2.21, 2.109, 21.687], [5.709, 7.36, 21.693], [2.206, 9.884, 21.491], [4.083, 5.766, 17.018], [9.215, 4.828, 19.376], [0.456, 9.843, 23.444], [0.46, 7.035, 23.504], [2.6, 1.327, 18.284], [5.502, 8.132, 17.887], [0.459, 8.472, 21.974], [0.326, 0.678, 19.511], [7.459, 3.229, 21.981], [9.197, 10.119, 19.2], [7.46, 7.037, 23.507], [3.96, 3.224, 21.978], [0.554, 3.53, 19.709], [7.527, 2.2, 17.976], [0.46, 1.784, 23.503], [9.207, 5.889, 23.082], [5.711, 2.111, 21.692], [5.542, 2.686, 18.416], [4.026, 9.214, 16.713], [5.71, 5.888, 23.082], [9.209, 2.112, 21.69], [0.458, 4.593, 23.45], [7.358, 5.84, 19.673], [4.142, 1.879, 17.162], [3.797, 3.532, 19.954], [2.209, 7.358, 21.689], [3.333, 0.363, 15.867], [7.458, 8.478, 21.978], [8.202, 5.823, 14.576], [4.086, 5.799, 19.028], [9.674, 9.649, 15.016], [6.543, 2.106, 16.154], [5.557, 3.703, 14.879], [10.604, 7.29, 15.81], [7.583, 2.842, 10.567], [5.879, 1.684, 12.308], [2.218, 8.872, 17.701], [1.216, 0.113, 14.934], [0.346, 2.201, 17.913], [4.959, 8.802, 11.353], [7.947, 7.908, 16.153], [1.696, 7.09, 13.246], [7.307, 0.087, 14.829], [8.884, 1.216, 10.135]]}, "run_times": ["melt and quench of 2 cells with the learned potential PET-MAD, 64 runs (160 atoms): 1,966 to 6,242 s each on 4 vCPUs (AMD EPYC, Intel Xeon).", "r²SCAN relaxation, 128 runs (160 atoms): 118 to 1,112 s each on 16 vCPUs (AMD EPYC, Intel Xeon).", "HSE06 single point, 4 runs (160 atoms): 519 to 1,405 s each on 16 vCPUs (AMD EPYC, Intel Xeon)."]}